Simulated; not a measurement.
{"formula": "ScTiCu4Ga2", "space_group": "P4/mmm", "property": "surface energy and work function", "of": {"face": "(0 0 1)", "terminations": ["ScGa, with 2 Cu at 1.58 Å beneath it as cut", "2 Cu, with TiGa at 1.44 Å beneath it as cut"]}, "method": {"name": "r²SCAN on a slab", "program": "dft", "known_error": "In our r²SCAN tests, work functions were 0.2 eV too low on average and up to 0.7 (37 faces of 16 crystals), and five elements' mean surface energies within 21% of measurement; compounds' are untested."}, "notes": ["The surface stress is rough: in our test on one face of a metal, it went from 0.8 to 1.9 N/m with the mesh and the thickness.", "The cut breaks 21.9 Cu–Ga (2.66 Å), 21.9 Sc–Cu (2.66 Å), 5.5 Sc–Ga (3.02 Å) and 5.5 Ti–Ga (3.02 Å) bonds per nm², for the two new faces together.", "The slab's two sides differ, so its energy and stress are their means, and any pair of numbers is in the order of the terminations.", "The slab is bare and stoichiometric. A learned potential (PET-OMat) chose its cut and starting positions, from which r²SCAN relaxed it, with its middle held. A reconstruction may have been missed, and no other thickness was tried."], "values": {"mean_surface_energy_J_per_m2": 1.65, "work_function_eV": [3.51, 4.61], "mean_tensile_surface_stress_averaged_over_directions_N_per_m": 3.0, "outer_atoms_move_out_from_slab_middle_A": [{"Sc": 0.13, "Ga": -0.11}, {"Cu": -0.04}]}, "structure": {"cell": {"a": 4.274, "c": 6.045}, "sites": [["Sc", "1a", 0, 0, 0], ["Ti", "1d", 0.5, 0.5, 0.5], ["Cu", "4i", 0, 0.5, 0.262], ["Ga", "1b", 0, 0, 0.5], ["Ga", "1c", 0.5, 0.5, 0]], "relaxed_in": "r²SCAN", "starting_structure": "a calculated one from the Open Quantum Materials Database", "slab": {"atoms": 24, "thickness_A": 18.1, "surface_cell": {"a": 4.27, "b": 4.27, "gamma": 90.0}}}, "ground_state": {"method": "r²SCAN", "program": "dft", "energy_above_hull_meV_per_atom": 10, "magnetic_order": "none"}, "run_times": {"this_property": ["The learned potential PET-OMat, first guess at the structure, which DFT may not use (8 atoms): 11 s on 4 vCPUs (AMD EPYC).", "The learned potential PET-OMat, screening and relaxations of candidate slabs, 4 runs (at most 112 atoms): from 26 s (1 face) to 4.0 min (13 faces) on 16 vCPUs, summing to 6.0 min.", "r²SCAN relaxation in a fixed cell, 4 runs (24 atoms, cell with vacuum): from 40 s (81 k-points, 4 steps) to 1.7 min (45 k-points, 5 steps) on 16 vCPUs (Intel Xeon), summing to 5.0 min.", "r²SCAN single point, 4 runs (24 atoms, cell with vacuum): from 35 s (169 k-points) to 1.9 min (104 k-points) on 16 vCPUs (Intel Xeon), summing to 4.7 min.", "r²SCAN single point, 3 runs (8 atoms): from 29 s (1,859 k-points) to 82 s (1,976 k-points) on 4 vCPUs (Intel Xeon), summing to 2.7 min.", "Together these used 4.4 vCPU-hours.", "These runs were for 4 cuts of its faces together."]}}